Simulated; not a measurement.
{"formula": "Ti5Si3", "space_group": "P6_3/mcm", "property": "the elastic constants, and the bulk, shear and Young's moduli", "method": {"name": "small strains, starting from the crystal as relaxed in vdW-DF-cx", "program": "VASP 6.6.1", "run_in": "vdW-DF-cx", "as_run": ["VASP strained the relaxed crystal, in vdW-DF-cx."], "in_general": "The cell is strained slightly along each independent direction, its atoms are relaxed, and the elastic constants are read from the stresses, in the ground state's own method and magnetic order. The moduli are Hill's means for a dense polycrystal at 0 K. They say how a perfect crystal gives at first, and nothing of when it yields or breaks. Our DFT code, VASP or ABINIT gives the forces and stresses, and our own scripts fit the constants to them. Outside our DFT code they also relax the atoms, and they correct VASP's stress for its cutoff."}, "notes": ["VASP strained the relaxed crystal, in vdW-DF-cx."], "values": {"bulk_modulus_in_GPa": 147, "shear_modulus_in_GPa": 97, "Young's_modulus_in_GPa": 239}, "structure": {"cell": {"a": 7.424, "c": 5.079}, "sites": [["Ti", "4d", "1/3", "2/3", 0], ["Ti", "6g", 0.2491, 0, 0.25], ["Si", "6g", 0.6077, 0, 0.25]], "relaxed_in": "vdW-DF-cx", "starting_structure": "a measured one from the Crystallography Open Database"}, "notes_on_the_results": {"notes": ["Elastic constants in GPa (atoms relaxed under strains of about 2%, x along a and y in the plane of a and b): C₁₁ = 293, C₁₂ = 118, C₁₃ = 56.8, C₃₃ = 282, C₄₄ = 96.0.", "A polycrystal, by Hill's mean: bulk modulus 147 GPa, shear modulus 97.4 GPa, Young's modulus 239 GPa, Poisson's ratio 0.23."]}, "run_times": {"this_calculation": ["The learned potential PET-OMat, finite-difference Hessian to precondition DFT's relaxation, 4 runs (16 atoms): 8 to 9 s each on 4 vCPUs (AMD EPYC), summing to 33 s.", "VASP, vdW-DF-cx relaxation in a fixed cell for the elastic constants, 4 runs (16 atoms, 768 k-points, 3 steps): 6.8 to 33 min each on 32 vCPUs (AMD EPYC), summing to 78 min.", "Together these used 41 vCPU-hours."]}}